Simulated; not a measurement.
{"formula": "SrZnAsI", "space_group": "R-3m", "property": "band gap", "method": {"name": "HSE06, without phonons or spin–orbit coupling, but for the values that name the coupling", "program": "dft", "known_error": "In our tests on 150 semiconductors to which it gave 1 to 4 eV, HSE06 missed the measured gap by 0.3 eV on average, and was up to about 1 eV too narrow in ionic ones."}, "notes": ["The change that spin–orbit coupling makes to the gap is from HSE06 made self-consistent with it.", "In our tests on 16 gaps under 4 eV, HSE06 with the coupling was 0.2 eV narrower than measured on average, and it can be 1 eV narrower in an ionic crystal.", "Coordinates of k are in the reciprocal axes of the conventional cell."], "structure": {"cell": {"a": 4.312, "c": 43.943}, "sites": [["Sr", "6c", 0, 0, 0.0811], ["Zn", "6c", 0, 0, 0.3122], ["As", "6c", 0, 0, 0.3705], ["I", "6c", 0, 0, 0.2061]], "relaxed_in": "r²SCAN+rVV10", "starting_structure": "a calculated one from the Alexandria database"}, "values": {"band_gap_eV": 1.22, "gap_type": "direct", "valence_top_at": "Γ", "conduction_bottom_at": "Γ", "least_direct_gap_eV": 1.22, "band_gap_with_spin_orbit_eV": 1.1, "least_direct_gap_with_spin_orbit_eV": 1.1}, "ground_state": {"method": "r²SCAN+rVV10", "program": "dft", "energy_above_hull_meV_per_atom": 45, "band_gap_eV": 0.77, "band_gap_with_spin_orbit_eV": 0.66, "magnetic_order": "none"}, "notes_on_the_results": {"notes": ["The conduction bands are as low at the zone-boundary point k = (0, 0, 1.5), to within 0.01 eV."]}, "run_times": {"this_property": ["HSE06 single point with band energies, 2 runs (8 atoms, bands at 1 k-point): 8 s (16 k-points) and 38 s (100 k-points) on 16 vCPUs (Intel Xeon).", "HSE06+SOC single point with band energies (8 atoms, 16 k-points, bands at 1 k-point): 2.0 min on 16 vCPUs (Intel Xeon).", "Together these used 44 vCPU-minutes."]}}